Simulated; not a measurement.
{"formula": "YPuBr5", "space_group": "P2_1/m", "property": "band gap", "method": {"name": "HSE06, without phonons or spin–orbit coupling", "program": "dft", "known_error": "We have no test on such magnets, and in our tests on four magnetic dioxides of actinides HSE06 missed the measured gap by 0.3 eV on average."}, "notes": ["The least direct gap is taken within one spin.", "HSE06 with spin–orbit coupling isn't set up here for magnets.", "Spin–orbit coupling, which is left out, splits a partly filled f shell, and may change this gap markedly.", "Coordinates of k are in the reciprocal axes of the conventional cell.", "The remaining notes are on the crystal's structure and ground state.", "A partly filled 5f shell has several states in r²SCAN, and a calculation can end in one that is up to 0.1 eV per atom above the lowest, with another gap and another ranking of the magnetic orders. In our tests, r²SCAN's volumes for metals with moments on plutonium ran from 6% too small to 10% too large.", "The ground state's moments on plutonium are the spins alone, without the orbital moments that spin–orbit coupling brings. The real moments on plutonium, and their order, may be quite different, and in many such metals they vanish.", "DFT can miss strong correlation in the 5f bands of plutonium, so the real states at the Fermi level may be quite different.", "The ground state's two gaps alone don't show whether spin–orbit coupling has inverted the bands.", "Without a U, r²SCAN+rVV10 can turn an insulating oxide or halide with moments into a metal.", "r²SCAN+rVV10 can give a metal moments that are too large, or that the real one lacks, and can choose the wrong order."], "caution": "The crystal's structure or ground state is in some doubt; see the notes after the results.", "structure": {"cell": {"a": 7.777, "b": 4.053, "c": 13.26, "beta": 89.22}, "sites": [["Y", "2e", 0.079, 0.25, 0.1549], ["Pu", "2e", 0.5692, 0.25, 0.6562], ["Br", "2e", 0.1557, 0.25, 0.7838], ["Br", "2e", 0.1417, 0.25, 0.3671], ["Br", "2e", 0.4462, 0.25, 0.1737], ["Br", "2e", 0.6681, 0.25, 0.4313], ["Br", "2e", 0.8114, 0.25, 0.9875]], "relaxed_in": "r²SCAN+rVV10", "starting_structure": "a calculated one from the Alexandria database"}, "values": {"band_gap_eV": 0.54, "gap_type": "indirect", "valence_top_at": "zone-boundary point k = (0.5, 0, 0)", "conduction_bottom_at": "Γ", "least_direct_gap_eV": 0.6, "least_direct_gap_at": "zone-boundary point k = (0.5, 0, 0)", "band_gap_with_spin_orbit_eV": null}, "ground_state": {"method": "r²SCAN+rVV10", "program": "dft", "energy_above_hull_meV_per_atom": 0, "band_gap_eV": 0.0, "band_gap_with_spin_orbit_eV": 0.11, "magnetic_order": "ferromagnetic", "kind_of_order_is_decided_in_this_method": false}, "notes_on_the_results": {"notes": ["Both edges belong to the majority spin.", "The structure was relaxed as a metal's, since r²SCAN+rVV10 leaves it no gap.", "The remaining notes are on the crystal's structure and ground state.", "The crystal's strongest bonds, judged by their lengths, formed layers before its relaxation, and now form a three-dimensional network.", "The magnetic order is undecided, since the lowest states are too close to rank with confidence."]}, "run_times": {"this_property": ["HSE06 single point with band energies, 3 runs (14 atoms, 42 k-points, spin-polarised): from 5.3 min (bands at 7 k-points) to 13 min (bands at 8 k-points) on 32 vCPUs, summing to 28 min.", "PBEsol+U single point, 2 runs (14 atoms, 6 k-points, spin-polarised): 25 s to 2.3 min each on 4 vCPUs (Intel Xeon).", "PBEsol+U search for the lowest filling of the orbitals (14 atoms, 6 k-points, spin-polarised, light settings): 45 s on 4 vCPUs (Intel Xeon).", "Together these used 15 vCPU-hours."]}}